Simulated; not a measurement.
{"formula": "Sr6MnIn(BO3)6", "space_group": "P-1", "property": "effective masses", "method": {"name": "r²SCAN+U without spin–orbit coupling or phonons, as the bare bands' conductivity masses, averaged over each edge's carriers at 300 K", "program": "The DFT code and BoltzTraP2 26.3.1"}, "notes": ["A carrier's mass is the harmonic mean over directions.", "The distance to the next band is the least at one k-point, among the states within 0.1 eV of the edge.", "A density-of-states mass is that of one band with both spins which would hold as many carriers.", "Spin–orbit coupling on its heavy atoms can change the masses markedly.", "The moments are held in their order, which a real crystal may have lost at 300 K. Another order, even of nearly the same energy, can halve or double a heavy mass.", "Values are capped at 50 mₑ. A heavier mass is only rough, and the interpolation's noise can make it far too light.", "These masses can depend strongly on the U, and with the same U two codes differed by a quarter in one of our tests. Real carriers in such a crystal may hop as small polarons, which are left out.", "Coordinates of k are in the reciprocal axes of the conventional cell.", "The remaining notes are on the crystal's structure and ground state.", "In our tests on oxides, the gap in r²SCAN with a U missed measured ones by 0.5 eV on average, and was about as often too wide as too narrow.", "r²SCAN+U can choose the wrong magnetic order, or give one to a crystal that really has none.", "With a U, an order of the d orbitals can distort a crystal far more than it really does."], "caution": "Some of these results are doubtful; see the notes after them.", "values": {"electron_mass_mₑ": 38, "electron_masses_by_direction_mₑ": {"at 3° from a": 15, "at 7° from the normal to the ac plane": "over 50", "at 14° from the normal to the ab plane": "over 50"}, "electron_density_of_states_mass_mₑ": 9.2, "effective_density_of_conduction_states_at_300_K_per_cm3": 6.9e+20, "conduction_bottom_at": "zone-boundary point k = (0, 0, 0.5)", "distance_to_the_next_conduction_band_of_its_spin_eV": 2.47, "distance_to_the_conduction_bottom_of_the_other_spin_eV": 1.99, "hole_mass_mₑ": 16, "hole_masses_by_direction_mₑ": {"at 4° from c": 7.3, "at 9° from the normal to the bc plane": 29, "at 16° from b": "over 50"}, "hole_density_of_states_mass_mₑ": 6.6, "effective_density_of_valence_states_at_300_K_per_cm3": 4.3e+20, "valence_top_at": "zone-boundary point k = (0, 0, 0.5)", "distance_to_the_next_valence_band_of_its_spin_eV": 0.85, "distance_to_the_valence_top_of_the_other_spin_eV": 0.85}, "structure": {"cell": {"a": 7.573, "b": 7.585, "c": 7.714, "alpha": 104.63, "beta": 105.54, "gamma": 105.32}, "sites": [["Sr", "2i", 0.153, 0.6695, 0.7624], ["Sr", "2i", 0.2328, 0.8482, 0.337], ["Sr", "2i", 0.3344, 0.2384, 0.8448], ["Mn", "1a", 0, 0, 0], ["In", "1h", 0.5, 0.5, 0.5], ["B", "2i", 0.1266, 0.2057, 0.4603], ["B", "2i", 0.2075, 0.4508, 0.1286], ["B", "2i", 0.449, 0.1309, 0.2064], ["O", "2i", 0.0034, 0.9372, 0.7089], ["O", "2i", 0.0625, 0.3142, 0.5825], ["O", "2i", 0.0713, 0.2679, 0.0044], ["O", "2i", 0.2275, 0.5081, 0.3205], ["O", "2i", 0.268, 0.0029, 0.0684], ["O", "2i", 0.2998, 0.5743, 0.0537], ["O", "2i", 0.3255, 0.2291, 0.5123], ["O", "2i", 0.4282, 0.9436, 0.6982], ["O", "2i", 0.4933, 0.6734, 0.7718]], "relaxed_in": "r²SCAN+U (U = 1.7 eV on Mn)", "starting_structure": "a calculated one from the Materials Cloud three-dimensional crystals database, as copied in the data set Massive Atomic Diversity"}, "ground_state": {"method": "r²SCAN+U", "program": "dft", "energy_above_hull_meV_per_atom": 0, "magnetic_order": "ferromagnetic", "kind_of_order_is_decided_in_this_method": false}, "notes_on_the_results": {"notes": ["Electrons, whose edge lies at the zone-boundary point k = (0, 0, 0.5): 15.3 mₑ at 3° from a, 100 at 7° from the normal to the ac plane and 210 at 14° from the normal to the ab plane, with a harmonic mean of 37.5. Their density-of-states mass, that of one band with both spins which would hold as many carriers as all their valleys do, is 9.15 mₑ. At the edge's own wavevector, the next band of its spin lies 2.99 eV higher. Among the states within 0.1 eV of the edge, that vertical distance falls to about 2.47 eV. The other spin's edge lies about 1.99 eV higher.", "Holes, whose edge lies at the zone-boundary point k = (0, 0, 0.5): 7.30 mₑ at 4° from c, 28.6 at 9° from the normal to the bc plane and 83 at 16° from b, with a harmonic mean of 16.3. Their density-of-states mass, that of one band with both spins which would hold as many carriers as all their valleys do, is 6.64 mₑ. At the edge's own wavevector, the next band of its spin lies 1.02 eV lower. Among the states within 0.1 eV of the edge, that vertical distance falls to about 0.85 eV. The other spin's edge lies about 0.85 eV lower.", "The gap of these bands, 1.46 eV, is well under HSE06's, 3.02, but HSE06 can overstate the gaps of such compounds, so either may be the nearer.", "The remaining notes are on the crystal's structure and ground state.", "The crystal's relaxation began in space group R-3 with 32 atoms in the primitive cell, and didn't keep that symmetry.", "The magnetic order is undecided, since the lowest states are too close to rank with confidence. The spins lie 7.6 Å or more apart and hardly couple, so they would be paramagnetic at all but the lowest temperatures.", "The gap depends on the order: in r²SCAN+U and on the same k-points, another state, with opposed spins and no net moment, has a gap that is 0.07 eV wider."], "on_the_method": {"known_error": "We have no test on magnets or on bands as narrow as its electrons' and holes', whose masses depend strongly on the functional and the U, and whose real carriers often hop as small polarons."}}, "run_times": {"this_property": ["r²SCAN+U single point with band energies, 4 runs (32 atoms, 120 k-points, spin-polarised): from 55 s (bands at 92 k-points) to 1.7 min (bands at 320 k-points) on 16 vCPUs (AMD EPYC), summing to 5.0 min.", "BoltzTraP2, band interpolation and Boltzmann transport (32 atoms, 2 bands, 183 irreducible k-points): 2 s on 4 vCPUs (AMD EPYC).", "Together these used 81 vCPU-minutes."]}}